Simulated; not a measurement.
{"formula": "NbNiIr2", "space_group": "P4/mmm", "property": "optical response and colour of a metal", "method": {"name": "r²SCAN", "program": "dft", "known_error": "In our tests on 21 metals, its reflectance near 633 nm missed the measured one by 4 percentage points in the median, but by 19 to 28 in copper, TiN and AuAl₂, and in an earlier test by 38 in VN."}, "notes": ["The spectrum is that of independent particles, without local fields or spin–orbit coupling. The free electrons' damping isn't calculated, but taken as 0.1 eV. The transitions between bands are smeared by 0.1 eV, and their lifetimes, which would smooth peaks and dips, are left out.", "A reflectance is a flat surface's at normal incidence, and the colour is that of its mirror reflection in daylight. They and ε are means over polarisations. The film is free-standing and has that mean ε, and the sunlight is AM1.5G. The sphere is far smaller than the wavelength, and a value for a range is a mean over photon energy. The dip is the lowest clear local minimum from 390 to 750 nm, and its place is only rough.", "These are the figures of the magnetic order that is given, and can change much with that order. The plasma energy and colour can be far off if the moments are false.", "The lowest plasmon is taken as the first energy at which ε₁ rises through zero with an ε₂ under 2, or under 5 if that zero is sharp. The strongest peak of energy loss can lie far higher. Over 8 eV ε₁ often grazes zero, so the plasmon can be many eV wide, and another zero could have counted. Its energy hasn't been tested against measurement.", "The remaining notes are on the crystal's structure and ground state.", "r²SCAN can give a metal moments that are too large, or that the real one lacks, and can choose the wrong order."], "structure": {"cell": {"a": 3.89, "c": 3.719}, "sites": [["Nb", "1a", 0, 0, 0], ["Ni", "1c", 0.5, 0.5, 0], ["Ir", "2e", 0, 0.5, 0.5]], "relaxed_in": "r²SCAN", "starting_structure": "a calculated one from the Alexandria database"}, "values": {"unscreened_plasma_energy_of_free_electrons_eV": 4.31, "least_unscreened_plasma_energy_over_polarisations_eV": 3.85, "polarisation_of_plasmon_and_onset": "across c", "lowest_plasmon_eV": 13.99, "interband_onset_eV": null, "reflectance_percent": {"450 nm": 65, "550 nm": 64, "633 nm": 63, "650 nm": 63}, "permittivity_at_633_nm": {"ε1": 16, "ε2": 47}, "dip_in_reflectance": {"wavelength_nm": 410, "reflectance_percent": 61}, "interband_ε2": {"0.5 eV": 28, "0.75 eV": 32, "1 eV": 33, "1.25 eV": 35, "1.5 eV": 41, "2 eV": 47, "3 eV": 30, "5 eV": 10}, "colour_CIELAB": {"L*": 84, "a*": -1, "b*": 0, "C*": 1}, "sunlight_absorbed_by_an_opaque_piece_percent": 38, "daylight_through_a_10_nm_film_percent": 8, "width_of_hyperbolic_range_eV": 0.0, "absorption_of_a_small_sphere_in_water_um2_per_um3": {"400 to 700 nm": 6.5, "700 to 1350 nm": 2.3}, "mean_interband_ε2_from_800_to_2500_nm": 34}, "ground_state": {"method": "r²SCAN", "program": "dft", "energy_above_hull_meV_per_atom": 51, "magnetic_order": "ferromagnetic"}, "notes_on_the_results": {"notes": ["The free electrons' plasma energy is 4.31 eV (4.5 across c and 3.8 along c). The plasmon is given for light polarised across c, where the crystal conducts best. That polarisation's ε₁ first rises through zero at 0.64 eV, but with an ε₂ of 43 that is too damped to count as a plasmon. The lowest zero that is sharp, or has little loss, is the plasmon at 13.99 eV.", "Up to 8 eV, the mean ε₂ of the transitions between bands has a local peak of 47 at 2.1 eV. For light polarised across c, the ε₂ of the transitions between bands is already over 1 at 0.3 eV, the lowest energy that is looked at, so no onset is given. A clear window, in which it stays under 1 just above the plasmon, is looked for only where the plasmon lies under 5 eV.", "At 633 nm, depending on the polarisation, it reflects 62% across c and 65% along c, a contrast of 2 points by the unrounded values.", "The absorption of a small sphere of it in water has no strong, clear peak between 0.5 and 5 eV, but rises to 38 μm² per μm³ by 5 eV. The sphere's plasmon needs ε₁ near −3.5 and a small ε₂.", "From 2.34 eV to 2.60 eV, ε₁ is negative for one polarisation and positive for another, and that is the widest of several such stretches. But to count as hyperbolic it has to be larger in size than ε₂ in both, and no such range is 0.05 eV wide. Within that stretch it comes nearest at 2.40 eV, where ε is 3.3 + 41i across c and −4.9 + 56i along c."]}, "run_times": {"this_property": ["r²SCAN single point with independent-particle optics (4 atoms, 3,718 k-points, 1,859-point k-mesh for the optics, 74 bands, k·p interpolation between the k-points, spin-polarised): 2.8 min on 4 vCPUs (Intel Xeon)."]}}